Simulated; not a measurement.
{"formula": "Y2MnFeO6", "space_group": "P2_1/c", "property": "band gap and magnetic moments under pressure", "method": {"name": "r²SCAN+U (U = 1.7 eV on Mn and 2.5 eV on Fe), from cells of slightly less and more volume with the shape and atoms relaxed, at 0 K", "program": "dft", "known_error": "In our tests of r²SCAN on nine mostly stiff crystals without moments, the gap's dE/d ln V was on average 1.0 eV from the measured one and its dE/dP 7 meV per GPa, though a soft crystal's error per GPa can be many times that, and those tests say nothing of a magnet's slopes."}, "notes": ["The remaining notes are on the crystal's structure and ground state.", "In our tests on oxides, the gap in r²SCAN with a U missed measured ones by 0.5 eV on average, and was about as often too wide as too narrow.", "r²SCAN+U can choose the wrong magnetic order, or give one to a crystal that really has none."], "caution": "Some of these results are doubtful; see the notes after them.", "structure": {"cell": {"a": 5.284, "b": 5.718, "c": 9.114, "beta": 124.88}, "sites": [["Y", "4e", 0.2706, 0.0765, 0.751], ["Mn", "2a", 0, 0, 0], ["Fe", "2d", 0.5, 0, 0.5], ["O", "4e", 0.1308, 0.0388, 0.2431], ["O", "4e", 0.2563, 0.6813, 0.0589], ["O", "4e", 0.3597, 0.187, 0.0537]], "relaxed_in": "r²SCAN+U (U = 1.7 eV on Mn and 2.5 eV on Fe)", "starting_structure": "a calculated one from the Materials Project"}, "values": {"gap_slope_with_pressure_meV_per_GPa": -15.4, "gap_slope_with_log_volume_eV": 2.75, "least_direct_gap_slope_with_log_volume_eV": null, "log_moment_slope_with_log_volume": 0.26, "hydrostatic_bulk_modulus_GPa": 179}, "ground_state": {"method": "r²SCAN+U", "program": "dft", "energy_above_hull_meV_per_atom": 20, "band_gap_eV": 0.96, "magnetic_order": "antiferromagnetic"}, "notes_on_the_results": {"notes": ["With 2% less and more volume (steps of 0.02 in ln V), and the shape and atoms relaxed, in the same magnetic order, the pressure changes by +3.75 and −3.40 GPa, which is a bulk modulus of 179 GPa. Each 1% of volume changes a by 0.32%, b by 0.35% and c by 0.30%, and the angles too.", "The r²SCAN+U gap changes by −54 meV when squeezed and by +56 meV when stretched, so dE/d ln V is 2.75 eV and dE/dP is −15.4 meV per GPa.", "The least direct gap changes by −15 meV when squeezed and by +24 meV when stretched. Those make no single slope. The squeezed side alone gives a dE/d ln V of 0.75 eV and the stretched side 1.18, and neither counts as a result.", "The integral of the spin density's size, which is 0.86 μB per atom, changes by −0.52% when squeezed and by +0.52% when stretched, so d ln m/d ln V is 0.26."]}, "run_times": {"this_property": ["r²SCAN+U relaxation in a fixed cell, 9 runs (20 atoms, 180 k-points, spin-polarised): from 41 s (2 steps) to 2.1 min (6 steps) on 16 vCPUs (AMD EPYC), summing to 11 min.", "r²SCAN+U single point with band energies, 3 runs (20 atoms, 180 k-points, bands at 96 k-points, spin-polarised): 41 to 46 s each on 16 vCPUs (AMD EPYC), summing to 2.1 min.", "Together these used 3.4 vCPU-hours."]}}